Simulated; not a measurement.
{"formula": "InNbO4", "space_group": "C2/m", "property": "lattice thermal conductivity", "of": {"temperature_K": 300}, "method": {"name": "the phonons' Boltzmann equation with three-phonon, four-phonon and isotope scattering, and wave-like tunnelling between branches, on forces from r²SCAN", "program": "The DFT code, phono3py 4.13 and FourPhonon 1.3, with our own scripts for the force constants", "known_error": "In our test of r²SCAN near 300 K on 44 crystals that are bonded in three dimensions, it lay typically 13% above single crystals' measured values and 50% above polycrystals', and one in ten was off by a factor of 2."}, "notes": ["The crystal is taken as perfectly ordered, and any mixing of its elements on one kind of site, as in a solid solution, would usually lower the conductivity, and greatly if their masses differ widely.", "The conductivity is a mean over directions, for the perfect lattice as it is at 0 K, whether or not that survives to this temperature.", "The force constants were fitted to the forces in 118 randomly displaced supercells, with Born charges found by perturbation theory with r²SCAN.", "The strongest bonds set the cubic forces' share, which says little of a loosely held atom.", "The carriers' medians are weighted by the heat that each mode carries, and that of the free path needn't be the product of the other two. These medians follow whichever modes still carry the heat, so more scattering can raise them.", "Branches are counted from the lowest at each wavevector.", "The phonons' mesh has 910 wavevectors, and a listed mode's share of the heat is that of all its equivalent wavevectors together. The modes nearest Γ also stand for the longer waves that the mesh misses, so their shares, and those of the lowest frequencies, depend on the mesh.", "Tunnelling between branches is in the conductivity, and is left out of the shares of the heat and of the medians.", "The grains' walls are taken to scatter every phonon. The values by axis within one grain have the bulk crystal's tunnelling.", "Wavevectors q are in the reciprocal axes of the conventional cell.", "The remaining notes are on the crystal's structure and ground state.", "In a wide-gap oxide of Ti, V, Nb, Ta, Mo or W, the gap in r²SCAN is typically 0 to 15% below the measured edge of absorption, by our tests."], "caution": "The crystal's structure or ground state is in some doubt; see the notes after the results.", "values": {"conductivity_W_per_m_K": 6.6, "conductivity_by_axis_W_per_m_K": {"a": 5.6, "b": 9.1, "c": 4.8}, "principal_conductivities_W_per_m_K": [4.8, 6.0, 9.1], "isotopically_pure_conductivity_W_per_m_K": 6.6, "conductivity_in_100_nm_grains_W_per_m_K": 4.4, "conductivity_by_axis_within_one_100_nm_grain_W_per_m_K": {"a": 3.2, "b": 6.8, "c": 3.1}, "frequency_below_which_heat_is_carried_in_100_nm_grains_cm-1": {"50%": 91, "90%": 338}, "percent_of_heat_by_the_lowest_three_branches_in_100_nm_grains": 57, "lattice_thermal_diffusivity_mm2_per_s": 3.0, "isochoric_heat_capacity_MJ_per_m3_K": 2.22, "heat_carriers": {"median_free_path_nm": 36, "median_speed_km_per_s": 2.9, "median_lifetime_ps": 8.5, "percent_of_heat_capacity_that_carries_half_the_heat": 1.1}, "frequency_below_which_heat_is_carried_cm-1": {"50%": 61, "90%": 256}, "percent_of_heat_by_frequency_cm-1": {"0 to 50": 40, "50 to 100": 32, "100 to 150": 11, "150 to 200": 4, "200 to 250": 3, "250 to 300": 2, "300 to 350": 2, "350 to 400": 1, "over 400": 5}, "percent_of_heat_by_branch": {"1": 31, "2": 25, "3": 15, "4": 5, "5": 2, "6": 3, "7 to 36": 19}, "modes_that_carry_the_most_heat": [{"branch": 1, "at": "q = (1/5, 0, 0)", "equivalent_wavevectors": 2, "frequency_cm-1": 15, "speed_km_per_s": 2.8, "lifetime_ps": 540, "percent_of_heat": 5.3}, {"branch": 2, "at": "q = (0, 1/13, 0)", "equivalent_wavevectors": 2, "frequency_cm-1": 18, "speed_km_per_s": 2.9, "lifetime_ps": 170, "percent_of_heat": 2.5}, {"branch": 2, "at": "q = (1/5, 0, 0)", "equivalent_wavevectors": 2, "frequency_cm-1": 17, "speed_km_per_s": 4.0, "lifetime_ps": 110, "percent_of_heat": 2.2}, {"branch": 1, "at": "q = (0, 1/13, 1/7)", "equivalent_wavevectors": 4, "frequency_cm-1": 25, "speed_km_per_s": 2.8, "lifetime_ps": 100, "percent_of_heat": 2.2}, {"branch": 2, "at": "q = (0, 0, 1/7)", "equivalent_wavevectors": 2, "frequency_cm-1": 16, "speed_km_per_s": 2.3, "lifetime_ps": 230, "percent_of_heat": 2.1}, {"branch": 1, "at": "q = (1/5, 1/13, 0)", "equivalent_wavevectors": 4, "frequency_cm-1": 23, "speed_km_per_s": 3.4, "lifetime_ps": 64, "percent_of_heat": 1.9}, {"branch": 1, "at": "q = (0, 1/13, 0)", "equivalent_wavevectors": 2, "frequency_cm-1": 15, "speed_km_per_s": 2.5, "lifetime_ps": 140, "percent_of_heat": 1.5}, {"branch": 3, "at": "q = (1/5, 1/13, 0)", "equivalent_wavevectors": 4, "frequency_cm-1": 56, "speed_km_per_s": 6.4, "lifetime_ps": 12, "percent_of_heat": 1.4}], "heat_capacity_weighted_anharmonic_linewidth_percent_of_frequency": 2.6, "cubic_forces_at_classical_thermal_displacements_percent_of_harmonic": 14, "four_phonon_percent_of_heat_carrying_phonons_scattering": 8, "tunnelling_percent_of_conductivity": 6}, "structure": {"cell": {"a": 13.252, "b": 3.89, "c": 6.967, "beta": 107.35}, "sites": [["In", "4i", 0.1942, 0, 0.2986], ["Nb", "4i", 0.0985, 0, 0.7177], ["O", "4i", 0.0502, 0, 0.3695], ["O", "4i", 0.1312, 0, 0.9877], ["O", "4i", 0.2468, 0, 0.6472], ["O", "4i", 0.3731, 0, 0.3051]], "relaxed_in": "r²SCAN", "starting_structure": "a calculated one from the Open Quantum Materials Database"}, "ground_state": {"method": "r²SCAN", "program": "dft", "energy_above_hull_meV_per_atom": 45, "magnetic_order": "none"}, "notes_on_the_results": {"notes": ["The direction of the lowest principal value lies 15° from c.", "The conductivity would be 8% higher without four-phonon scattering, and 1% lower in the relaxation-time approximation.", "Our own correction for the longest sound waves, which phono3py's mesh samples poorly, gives 11% of the conductivity.", "Tunnelling isn't calculated again for the mean values without four-phonon scattering, with one isotope of each element and in grains, but is held at 0.42 W/(m K).", "By the fitted force constants, the lowest optical mode at Γ is 82 cm⁻¹, moving the atoms mostly along b, with 78% of its kinetic energy on Nb and 15% on In; and the lowest mode of the waves that double the cell, at q = (0, 0, 1/2), is 38 cm⁻¹, moving the atoms mostly along b, with 41% of its kinetic energy on In, 39% on Nb and 20% on O. Under 40 cm⁻¹ the fit can be off by tens of cm⁻¹, and can hide a weak instability.", "A separate calculation of its harmonic spectrum, by frozen waves, found no imaginary mode at its own wavevectors.", "The remaining notes are on the crystal's structure and ground state.", "The crystal lies 45 meV per atom above another structure of this formula, a measured one (COD 1524100) in space group P2/c."]}, "run_times": {"this_property": ["Drawing of randomly displaced supercells: 2 s on 4 vCPUs (Intel Xeon).", "r²SCAN single point, 100 runs: from 11 s (36 atoms, 4 k-points) to 32 s (48 atoms, 2×2×2 k-mesh) on 4 vCPUs (AMD EPYC), summing to 35 min.", "r²SCAN single point, 22 runs (60 atoms): from 9 s (2×2×2 k-mesh) to 16 s (8 k-points) on 16 vCPUs (AMD EPYC), summing to 4.5 min.", "r²SCAN DFPT permittivity and Born charges with their ground state (12 atoms, 72 k-points, further k-points of its own for the field's response): 16 s on 16 vCPUs (AMD EPYC).", "phono3py and FourPhonon, phonon Boltzmann transport with three-phonon scattering and randomly sampled four-phonon processes, after a fit of force constants to given forces (12 atoms, 910 three-phonon q-points): 6.8 min on 16 vCPUs (AMD EPYC).", "Together these used 5.4 vCPU-hours."]}}